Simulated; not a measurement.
{"formula": "MgCd4S5", "space_group": "R3m", "property": "point defect", "of": {"defect": "N on S's site", "site": ["S", "3a", 0, 0, 0.3476]}, "method": {"name": "r²SCAN+rVV10 supercell at one k-point, searched from several starting structures in PBEsol, corrected for its size, and set against HSE06's band edges", "program": "VASP 6.6.1, with our DFT code for the band edges and the permittivity, and pydefect 0.10.1 for the correction", "known_error": "Twenty-four acceptors' levels were 0.26 eV from measured ones on average, and mostly too deep, and localised holes were up to 0.8 eV too deep; formation energies were 0.5 eV off for Schottky and Frenkel pairs, nearly all in halides, and a like calculation of neutral oxygen vacancies was 0.8 eV off."}, "notes": ["N₂ is taken as no richer than at 1000 K and 1 bar, and all else is at 0 K.", "Only the nearest neighbours are listed, so longer bonds may be left out.", "The remaining notes are on the crystal's structure and ground state.", "The gap in r²SCAN+rVV10 is typically 20 to 30% too narrow, by our tests."], "caution": "Some of these results are doubtful; see the notes after them.", "structure": {"cell": {"a": 4.108, "c": 50.325}, "sites": [["Mg", "3a", 0, 0, 0], ["Cd", "3a", 0, 0, 0.2], ["Cd", "3a", 0, 0, 0.398], ["Cd", "3a", 0, 0, 0.6008], ["Cd", "3a", 0, 0, 0.7991], ["S", "3a", 0, 0, 0.1497], ["S", "3a", 0, 0, 0.3476], ["S", "3a", 0, 0, 0.5506], ["S", "3a", 0, 0, 0.7488], ["S", "3a", 0, 0, 0.9515]], "relaxed_in": "r²SCAN+rVV10", "starting_structure": "a calculated one from the Alexandria database"}, "values": {"host_band_gap_eV": 2.39, "stable_charges": [2, 0, -1], "further_charges_may_be_stable": true, "transition_levels": [{"charges": "+2/0", "above_valence_band_eV": null, "below_conduction_band_eV": null}, {"charges": "0/-1", "above_valence_band_eV": 0.57, "below_conduction_band_eV": 1.82, "kind": "hole localised at the defect"}], "formation_energy_with_fermi_level_at_valence_band_top_eV": {"+2": 2.89, "+1": 3.19, "0": 3.32, "-1": 3.89}, "formation_energy_with_fermi_level_in_mid_gap_eV": 2.69, "growth_for_these_energies": {"favours_the_defect": "most", "chemical_potentials_from_elements_at_0_K_eV": {"N": -1.03, "S": -1.57}, "in_equilibrium_with": ["the phases into which the crystal would decompose, in its place", "elemental Cd", "N₂ gas at 1000 K and 1 bar", "solid MgS from the Materials Project"]}, "unpaired_electrons": {"+2": 1, "0": 1, "-1": 0}, "capture_of_a_carrier": {"charge_before": 0, "captures": "electron", "zero_phonon_line_eV": 1.82, "relaxation_energy_eV": 0.57, "mean_phonon_energy_meV": 36, "huang_rhys_factor": 16.0, "classical_barrier_to_nonradiative_capture_eV": 0.68, "emission_peak_if_radiative_eV": 1.25, "emission_width_at_300_K_eV": 0.43}}, "ground_state": {"method": "r²SCAN+rVV10", "program": "our DFT code", "energy_above_hull_meV_per_atom": 16, "magnetic_order": "none"}, "notes_on_the_results": {"notes": ["Charges from +3 to −1 were calculated, in a supercell of 70 atoms whose images lie 10.9 Å apart. There, at one mean-value k-point, away from Γ, VASP relaxed 15 defect structures with PBEsol, and then, with r²SCAN+rVV10, the best at each charge that the defect held. A relaxation stops, often at its first step in the second functional, once it is predicted to gain under 4 meV more in the first or 8 meV in the second, and that gain is counted. One that runs out of steps may have up to 50 meV left. The size correction (after Kumagai and Oba) uses a static permittivity of 8.2 to 8.3 by axis. Of three sites it is on the one that is lowest at a charge of −1, by 0.29 and 0.32 eV in PBEsol. Its other charges were started only there, and on another site its levels may differ. Of the five sites that S has, only three were calculated.", "Aligned by the mean electrostatic potential, HSE06's valence-band top lies 0.38 eV below r²SCAN+rVV10's, and its conduction-band bottom 0.23 eV above r²SCAN+rVV10's, whose gap is 1.77 eV with the supercell's settings. Unless it is said below, a deep level stays put while those edges move, so its depth changes by that edge's shift.", "The level (+2/0) isn't settled, since if the localised hole comes out too deep, it comes out too near the valence band. The crossing (+2/−1) doesn't depend on that, and lies 0.33 eV above the valence-band top. At the level (0/−1) the hole is localised on a single N (one with 1 Cd and 3 Mg neighbours). Its energy is taken from the orbital that it empties, in the distorted cell with that orbital filled, since r²SCAN would spread it out, and moves with the valence-band top from r²SCAN to HSE06.", "At a charge of −1, it has 3 Mg at 2.04 Å and 1 Cd at 2.17 Å, where S had 3 Mg at 2.48 Å and 1 Cd at 2.54 Å. At a charge of +2, with one unpaired electron and 81% of the atoms' spin on one N and one S, it has 1 S at 1.67 Å and 3 Mg at 2.22 to 2.26 Å, where S had 3 Mg at 2.48 Å and 1 Cd at 2.54 Å (of which 1 Cd is now 4.21 Å away), and lies 1.0 Å off the site, and one S atom has moved 1.5 Å towards the defect's site. At a charge of 0 the defect has the localised hole. 65% of its orbital is on one N, with 8% on one Cd nearby. The N's 3 bonds to Mg, of 2.04 Å, lengthen by between 0.10 and 0.14 Å, and its bond to Cd, of 2.17 Å, lengthens by 0.09 Å.", "These energies put the crystal 16 meV per atom above its competing phases of other formulas, which is within the functional's error, so it is taken as level with them, which narrows the chemical potentials' range or fixes them.", "At a charge of 0 the defect can capture an electron from the conduction-band bottom, which frees 1.82 eV. The atoms then move, by 3.9 amu^½ Å in mass-weighted distance, and give 0.57 eV to phonons, so the emission peaks at 1.25 eV. Of that relaxation, 0.11 eV is the correction for the cell's size, mostly for the ions' polarisation beyond it. The motion and its forces are only those within the cell. By the forces that set off that motion, the phonons' mean energy is 36 meV, and so the Huang–Rhys factor is 16. That makes the band 0.34 eV wide at half its height in the cold, and 0.43 eV at 300 K. The two states' parabolas cross 0.68 eV up, which is the classical barrier to capture without light. Any error in HSE06's gap passes into these energies. Stiff modes rule the phonons' mean energy, so the Huang–Rhys factor is a lower bound. In our tests in GaN, this method's emission peaks were 0.15 to 0.9 eV too low.", "These numbers aren't settled, and are only for information. Counted from the valence-band top, the runs put the level (+2/0) at 0.22 eV."]}, "run_times": {"this_property": ["Our DFT code, r²SCAN single point, 2 runs (10 atoms): 7 s (49 k-points) and 14 s (196 k-points) on 4 vCPUs (AMD EPYC).", "Our DFT code, r²SCAN single point with band energies, 3 runs (10 atoms): from 8 s (49 k-points, bands at 3 k-points) to 14 s (49 k-points, bands at 28 k-points) on 4 vCPUs (AMD EPYC), summing to 35 s.", "Our DFT code, HSE06 single point (10 atoms, 49 k-points): 30 s on 16 vCPUs (AMD EPYC).", "Our DFT code, r²SCAN DFPT Γ-point phonons, permittivity and Born charges with their ground state (10 atoms, 100 k-points, further k-points of its own for the field's response): 67 s on 16 vCPUs (AMD EPYC).", "pydefect, finite-size charge corrections, 19 runs: 2 to 5 s each on 4 vCPUs, summing to 52 s.", "Its runs, timed or not, include those on the perfect crystal, and any on an element, but not those behind its hull of competing phases."]}}